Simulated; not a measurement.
{"formula": "ZrPd9In2", "space_group": "P4/mmm", "property": "orbital make-up of the electronic states", "method": {"name": "r²SCAN, with Löwdin's projections of the states", "program": "our DFT code", "known_error": "In our tests on 61 crystals, our DFT code and VASP agreed within 0.05 eV on a centre and 1 point on a share nine times in ten, but another choice of orbitals often changes a share by 10 to 60% of itself, and typically moves a centre by 0.1 eV, or by 0.3 for an early metal's d and 0.7 for a metal's p."}, "notes": ["Our DFT code projects the states on free atoms' orbitals, made orthogonal by Löwdin's method, and our own script averages over energy, so counts and shares are approximate.", "A shell's centre is the mean energy of the middle 80% of its filled states, over all its element's atoms, and its marks are the means around their 10% and 90% points. Its count includes its share of the bonds, so a formally empty shell has one too.", "Energies are from the Fermi level, and states are counted down to −12 eV, or −17 for Zr 4d, In 5s and In 5p. A shell may have gaps between its marks, so its centre is a mean and needn't be a level. Weight in a distant band can pull a mark far out, and the centre too.", "Densities of states are of both spins, and are converged to about 5%, except beside narrow peaks and in dips. Those at the Fermi level are averaged over about 0.1 eV, so beside a steep edge they take in its tail.", "The rest of the states lies in shells that aren't named, such as most elements' outer s, or in no orbital, as between the atoms. Most metals' empty p shells aren't projected on, so their neighbours' counts and shares take in part of that weight.", "These states are calculated without spin–orbit coupling, which would split In 5p."], "values": {"filled_shells": {"Zr 4d": {"electrons_per_atom": 2.8, "centre_eV": -2.98, "lower_mark_eV": -4.9, "upper_mark_eV": -0.7}, "Pd 4d": {"electrons_per_atom": 9.3, "centre_eV": -2.63, "lower_mark_eV": -4.4, "upper_mark_eV": -0.8}, "In 5s": {"electrons_per_atom": 1.2, "centre_eV": -5.71, "lower_mark_eV": -7.7, "upper_mark_eV": -0.6}, "In 5p": {"electrons_per_atom": 1.9, "centre_eV": -3.61, "lower_mark_eV": -5.6, "upper_mark_eV": -1.1}}, "states_at_the_fermi_level_per_eV_per_atom": 0.45, "mean_states_per_eV_per_atom_in_ranges_from_the_fermi_level": {"−1.5 to 0 eV": 1.17, "−0.3 to 0 eV": 0.76, "0 to 0.3 eV": 0.3, "0 to 1.5 eV": 0.23}, "shares_at_the_fermi_level_percent": {"Pd 4d": 68, "Zr 4d": 6, "In 5p": 5, "In 5s": 5, "the rest": 15}, "states_at_the_fermi_level_per_eV_per_atom_of_its_element": {"Zr 4d": 0.34, "Pd 4d": 0.4, "In 5s": 0.14, "In 5p": 0.15}}, "structure": {"cell": {"a": 4.003, "c": 11.985}, "sites": [["Zr", "1a", 0, 0, 0], ["Pd", "1c", 0.5, 0.5, 0], ["Pd", "2e", 0, 0.5, 0.5], ["Pd", "2h", 0.5, 0.5, 0.331], ["Pd", "4i", 0, 0.5, 0.164], ["In", "2g", 0, 0, 0.336]], "relaxed_in": "r²SCAN", "starting_structure": "a calculated one from the Alexandria database"}, "ground_state": {"method": "r²SCAN", "program": "our DFT code", "energy_above_hull_meV_per_atom": 11, "magnetic_order": "none"}, "notes_on_the_results": {"notes": ["Within 1.5 eV of the Fermi level the density of states, per eV and atom and averaged over about 0.1 eV, is highest (2.10) at the lower end of that range. Within 1.5 eV of the Fermi level it is lowest (0.14) at +0.50 eV."]}, "run_times": {"this_property": ["Our DFT code, r²SCAN single point with density of states (12 atoms, 243 k-points, 1,536-point k-mesh for the density of states): 30 s on 16 vCPUs (Intel Xeon)."]}}